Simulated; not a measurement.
{"title": "A matched pair for the selective deposition of Ru: Ru(tmm)(CO)₃, with SiMe₃(NMe₂) as the inhibitor, on F-covered TiN and on SiO₂", "precursor": "Ru(tmm)(CO)₃ [tricarbonyl(trimethylenemethane)ruthenium]", "inhibitor": "SiMe₃(NMe₂) [(dimethylamino)trimethylsilane]", "co-reactant": "H₂ [hydrogen]", "series": ["Selective deposition: Ru(tmm)(CO)₃ [tricarbonyl(trimethylenemethane)ruthenium], after SiMe₃(NMe₂) [(dimethylamino)trimethylsilane], on two surfaces. The first is each member in turn, and the second is amorphous SiO₂ with 4.1 OH per nm²"], "method": "Plane-wave PAW DFT, on periodic slabs. Learned potentials quenched any glass and proposed the poses and paths, and r²SCAN+rVV10 refined the lowest, so it gives the structures, bond lengths and charges. The other functionals' energies are single points on those structures, with hybrids only where the slab has a gap. A lower pose or path may exist, and only a few sorts of first reaction were searched. On a layer those were up to three sorts at what is left of the surface, and one attack on the inhibitor.", "known_errors": "Such calculations failed our test of whether they predict a measured selectivity. A kinetic rule, which we fixed beforehand, turned their energies into a call of growth on one surface, on the other, or with no selectivity. It was right for 22 of 50 published cases (44%), where always saying “no selectivity” is right for 25. Of the 25 selective cases it got 6 and had 3 backwards, and it called 9 of the other 25 selective. Where all the functionals agreed it was right for 19 of 38. On 24 further cases it got 11, as does that same guess. This tests the slabs, the energies and that rule together, and says nothing of any one energy's accuracy. The simpler comparisons of rates that are given here weren't tested themselves, and neither they nor the methods' agreement should be read as a forecast of whether or where a film grows. Each surface is one small, ideal patch, which is taken to stay as it is. A rate is that of the most reactive site that was found, however scarce, so a face with few such sites can seem as reactive as one with many. Steps, grain boundaries, dirt, later reactions, the precursor's decomposition in the gas and the growth of nuclei are left out, so a ratio of first steps' rates isn't a film's selectivity. This method's transition states missed our check against measurements: r²SCAN+rVV10 put 18 of 19, mostly of small molecules on silicon and metals, lower against the gas than experiments do, and was off by 0.38 eV on average (76% of their mean size, or 3.7 decades in a rate at 250 °C), and rev-vdW-DF2 by 0.30 eV (59%). A second check judged r²SCAN+rVV10's mean errors by pass marks that we fixed beforehand. Its measurements are mostly of small molecules, and its desorptions mostly of weakly bound ones, near 200 K. The 55 free-energy barriers to desorption from metals were 22% off, mostly too high, which passes, but is no better than guessing one value for all (rev-vdW-DF2 was 30% off, mostly too low, and misses). Without Au and Ag r²SCAN+rVV10's error is 32%, which would miss. The 31 on bare oxides and graphite were 18% off, which passes (rev-vdW-DF2 was 29% off, and misses). The 20 prefactors of desorption were 1.5 decades off, mostly too high, which only just passes, but is no better than guessing one value for all. The 16 free-energy barriers to a first reaction on metals were 26% off, mostly too low, which misses (rev-vdW-DF2 was 26% off, mostly too low, and misses). The 14 free-energy barriers to a layer's decomposition on metals were 51% off, mostly too high, which misses, and is no better than guessing one value for all (rev-vdW-DF2 was 50% off, and misses). The worst was four times too high, in a perfect layer that left its fragments no free site, and 3 more layers gave no value. The 10 chances that a precursor reacts at a collision were 4.2 decades off, too high in 8, which misses, and is no better than guessing one value for all (rev-vdW-DF2 was 4.0 decades off, too high in 8, and misses). About half of those references are our estimates from the dose that saturates a face, whereas the calculation is for its best site. The 12 chances that H₂ or CH₄ reacts at a collision with a metal were 1.6 decades off, too high in 12, which passes (rev-vdW-DF2 was 1.0 decades off, too high in 10, and passes). The 43 full layers' densities were 27% off, which misses. On metals the outcome was right for 42 of 43 molecules that react on heating, and 18 of 27 that leave whole, which misses. Another 5 of its slowest cases hadn't ended. No rate was checked for a precursor of Mo, Ru or Hf, on a native oxide, or for any precursor on a layer. The SiO₂ slab isn't in its lowest form. The values here count from the slab as it was prepared, unless they say otherwise.", "definitions": "Energies are electronic ones, in eV, with no zero-point term. A binding energy, a top and a reaction energy count from the surface and the molecule apart, and are negative where they lie lower. A reaction's top is its highest saddle, or what stands in for one, and its products may lie higher still. Its barrier is that top above the whole molecule's bound state, as it's given. No barrier was searched between that state and the gas or a path's start, so the desorption barrier is taken as the binding's size. A reaction's values are those of the site where its path was followed, and its product may lie lower at another. A table of the fastest reaction's rates takes each method's own fastest at each temperature. But on a layer each reaction's way in from the gas was followed too, and gives the top where it's the harder step. A layer's loss counts from the intact layer, with any co-reactant apart. It's that of one of the better-held molecules, so a weaker one may go sooner, and the last ones later. A method that has no value for it is given r²SCAN+rVV10's in the fates. Those and the uptakes are a freshly dosed layer's, before any co-reactant. A star marks what is bound to the surface, and ·H a molecule or ligand that has taken up a hydrogen.", "rates": {"about": "Rates are by transition-state theory, from each named method's energies on r²SCAN+rVV10's structures, with a value for each temperature. The spread is the range of the methods' logarithms. rev-vdW-DF2 and optB88-vdW are close kin, so their agreement shows little. Gases are ideal, with their translation, rigid rotation, symmetry number and spin. Calculated vibrations are r²SCAN+rVV10's harmonic ones, of the whole molecule and of the surface's light atoms that it engages. A small imaginary one counts as real, and any under 50 cm⁻¹ is raised to that. Estimated vibrations come from a rule of ours, which turns a gas's rigid motions into soft vibrations and is fitted to calculated ones, so their prefactors are only typical ones. On 919 calculated states, most of them outside that fit, it misses the free energy's thermal part by 12% on average (about 13-fold in a rate at 280 °C), and by far more with bulky ligands, so it's shifted to match a like calculated state where there is one. For a bulky precursor that is bonded or reacting on an insulator's layer, that shift instead comes from fits of ours to how tightly its structure is held, made on about 4,000 calculated states. With each face left out in turn, they miss those states' thermal part by 5% on average (about threefold in a rate at 250 °C). They're less sure in the most crowded states, and at a top that is no saddle. Every site is taken to cover 0.2 nm², to match the calculated one, to ignore its neighbours and to trap each molecule that strikes it while it's empty. Desorption follows from that by detailed balance. “At once” marks a constant over kT/h, about 10¹³ s⁻¹, where this theory fails and no spread is given. A reaction's rate is how fast an unreacted site is converted for good, if that were its only reaction. A product can fall back until its by-product leaves, or until a further step uses it up, which is assumed to take a second. Only the time that a site spends unreacted is counted, so a rate can exceed that step's. A layer's group that leaves as a molecule counts as lost only once it's in the gas. The rate includes the wait for a molecule, so it can't exceed the collisions, and methods that all reach that limit may still differ on the barrier. Tunnelling, other conformers and a weakly bound molecule's free gliding are left out, so the spread isn't the whole error. These are single steps on an ideal face, and not rates of growth.", "celsius": [150, 250, 350], "pressures_Pa": {"precursor": 10, "inhibitor": 100, "co-reactant": 100}}, "surfaces": {"F-covered TiN": {"is": "TiN(111), with a full layer of F in the places of the next N", "note": "The full, ordered layer is an idealised ending.", "work_function_eV": {"r²SCAN+rVV10": 4.31}}, "SiO₂": {"is": "amorphous SiO₂ with 4.1 OH per nm²", "note": "This is one patch of 1.5 nm² of one glass, whose sites differ from each other and from other patches'. It has strained small rings, and hollows about 5 Å deep.", "its_form_here": "These are the values of another form of the surface, 0.02 eV below the prepared one in r²SCAN+rVV10, to which it relaxed once a molecule was taken off.", "slab's_band_edges_from_the_vacuum_eV": {"r²SCAN+rVV10": {"highest_filled": -7.92, "lowest_empty": -1.73}, "HSE06-D3(BJ)": {"highest_filled": -8.86, "lowest_empty": -1.55}}}}, "precursor_on_the_clean_surfaces": {"F-covered TiN": {"cell": "0.93 nm², 108 atoms before the gas, 3×3 k-points and 570 eV", "whole_molecule": {"held_by": "no bond or hydrogen bond, going by distances", "shortest_distances_Å": {"its O to the face's F": 2.89}, "bader_charge_of_the_bound_molecule_e": 0.01, "binding_energy_eV": {"r²SCAN+rVV10": -0.44, "rev-vdW-DF2": -0.31, "optB88-vdW": -0.5, "spread": "0.19 eV (43%)"}, "vibrations": "calculated", "desorption": {"log10_rate_constant_per_second": {"r²SCAN+rVV10": ["at once", "at once", "at once"], "rev-vdW-DF2": ["at once", "at once", "at once"], "optB88-vdW": [12.3, "at once", "at once"]}}}, "fastest_reaction_by_r²SCAN+rVV10_at_250_C": {"equation": "Ru(tmm)(CO)₃ → Ru(tmm)(CO)₂* + CO", "doubts": ["Some of these results are doubtful; see the notes after them."], "sort": "loss of its CO to the gas", "lengths_at_its_top_Å": {"Ru–C, parting": 3.31, "Ru–F, forming": 3.05}, "reaction_energy_with_the_by_product_in_the_gas_eV": {"r²SCAN+rVV10": 1.36, "rev-vdW-DF2": 1.48, "optB88-vdW": 1.21, "spread": "0.27 eV (20%)"}, "vibrations": "calculated", "log10_prefactor_per_second_at_250_C": 14.1, "notes_on_the_results": {"doubts": ["Its saddle is that of one stage of the reaction, and wasn't joined to the reactants and the product, so a higher one may lie on the way."]}}}, "SiO₂": {"cell": "1.45 nm², 101 atoms before the gas, 1×1 k-points and 540 eV", "whole_molecule": {"held_by": "1 hydrogen bond between its O and the face's H", "shortest_distances_Å": {"its O to the face's H": 2.04}, "bader_charge_of_the_bound_molecule_e": 0.04, "binding_energy_eV": {"r²SCAN+rVV10": -0.86, "rev-vdW-DF2": -0.73, "optB88-vdW": -1.06, "HSE06-D3(BJ)": -0.93, "ωB97M-V": -0.89, "spread": "0.33 eV (38%)"}, "vibrations": "calculated", "desorption": {"log10_prefactor_per_second_at_250_C": 17.6, "log10_rate_constant_per_second": {"r²SCAN+rVV10": [8.8, 10.5, 11.6], "rev-vdW-DF2": [10.3, 11.7, 12.7], "optB88-vdW": [6.3, 8.5, 9.9], "HSE06-D3(BJ)": [7.9, 9.8, 11.0], "ωB97M-V": [8.4, 10.2, 11.4], "spread": [4.0, 3.2, 2.8]}}}, "fastest_reaction_by_r²SCAN+rVV10_at_250_C": {"equation": "O–H* + Ru(tmm)(CO)₃ → O–Ru(CO)₃(tmm·H)*", "doubts": ["Some of these results are doubtful; see the notes after them."], "sort": "addition of the face's O–H to its tmm ligand and its Ru", "lengths_at_its_top_Å": {"O–H, parting": 1.51, "H–C, forming": 1.3, "Ru–O, forming": 3.41}, "bader_charge_of_the_gas's_atoms_at_its_end_e": 0.73, "reaction_energy_eV": {"r²SCAN+rVV10": -1.23, "rev-vdW-DF2": -1.05, "optB88-vdW": -1.39, "HSE06-D3(BJ)": -1.19, "ωB97M-V": -1.33, "spread": "0.34 eV (28%)"}, "vibrations": "calculated", "log10_prefactor_per_second_at_250_C": 12.0, "notes_on_the_results": {"doubts": ["By r²SCAN+rVV10 at 250 °C its product mostly falls back, so its rate rests on the assumed further step, and would be higher if that is quicker.", "Its reaction energy is that of a lower form of the product, to which no way was calculated."]}}, "other_reactions": [{"equation": "Ru(tmm)(CO)₃ → Ru(tmm)(CO)₂* + CO", "doubts": ["Some of these results are doubtful; see the notes after them."], "r²SCAN+rVV10": {"reaction_energy_with_the_by_product_in_the_gas_eV": 0.93}, "notes_on_the_results": {"doubts": ["Its saddle is very loose, or another motion's."]}}]}}, "inhibitor_on_the_clean_surfaces": {"F-covered TiN": {"cell": "0.93 nm², 108 atoms before the gas, 3×3 k-points and 570 eV", "whole_molecule": {"held_by": "no bond or hydrogen bond, going by distances", "shortest_distances_Å": {"its H to the face's F": 2.5}, "bader_charge_of_the_bound_molecule_e": 0.04, "binding_energy_eV": {"r²SCAN+rVV10": -0.51, "rev-vdW-DF2": -0.42, "optB88-vdW": -0.65, "spread": "0.23 eV (45%)"}, "vibrations": "calculated", "desorption": {"log10_prefactor_per_second_at_250_C": 16.7, "log10_rate_constant_per_second": {"r²SCAN+rVV10": [11.9, 12.9, "at once"], "rev-vdW-DF2": ["at once", "at once", "at once"], "optB88-vdW": [10.3, 11.6, 12.4]}}}, "fastest_reaction_by_r²SCAN+rVV10_at_250_C": {"equation": "F* + SiMe₃(NMe₂) → NMe₂* + SiMe₃F", "doubts": ["Some of these results are doubtful; see the notes after them."], "sort": "a swap of its NMe₂ for the face's F", "lengths_at_its_top_Å": {"Si–N, parting": 2.4, "Si–F, forming": 1.73, "N–Ti, forming": 2.29}, "reaction_energy_with_the_by_product_in_the_gas_eV": {"r²SCAN+rVV10": 0.67, "rev-vdW-DF2": 0.79, "optB88-vdW": 0.72, "spread": "0.12 eV (18%)"}, "vibrations": "calculated", "log10_prefactor_per_second_at_250_C": 8.8, "notes_on_the_results": {"doubts": ["Its saddle is that of one stage of the reaction, and wasn't joined to the reactants and the product, so a higher one may lie on the way."]}}}, "SiO₂": {"cell": "1.45 nm², 101 atoms before the gas, 1×1 k-points and 540 eV", "whole_molecule": {"held_by": "1 hydrogen bond between its N and the face's H", "shortest_distances_Å": {"its N to the face's H": 1.61}, "its_most_stretched_bond": "Si–N, by 3%", "bader_charge_of_the_bound_molecule_e": 0.12, "binding_energy_eV": {"r²SCAN+rVV10": -1.08, "rev-vdW-DF2": -1.06, "optB88-vdW": -1.3, "HSE06-D3(BJ)": -1.18, "ωB97M-V": -1.06, "spread": "0.24 eV (22%)"}, "vibrations": "calculated", "desorption": {"log10_prefactor_per_second_at_250_C": 18.4, "log10_rate_constant_per_second": {"r²SCAN+rVV10": [6.5, 8.8, 10.3], "rev-vdW-DF2": [6.8, 9.0, 10.5], "optB88-vdW": [4.0, 6.7, 8.6], "HSE06-D3(BJ)": [5.4, 7.9, 9.6], "ωB97M-V": [6.9, 9.1, 10.6], "spread": [2.9, 2.4, 2.0]}}}, "fastest_reaction_by_r²SCAN+rVV10_at_250_C": {"equation": "O–H* + SiMe₃(NMe₂) → O–SiMe₃* + HNMe₂", "doubts": ["Some of these results are doubtful; see the notes after them."], "sort": "exchange of its NMe₂ with the face's O–H", "lengths_at_its_top_Å": {"O–H, parting": 2.16, "H–N, forming": 1.02, "Si–O, forming": 1.93}, "reaction_energy_with_the_by_product_in_the_gas_eV": {"r²SCAN+rVV10": -0.99, "rev-vdW-DF2": -0.92, "optB88-vdW": -1.02, "HSE06-D3(BJ)": -1.01, "ωB97M-V": -1.0, "spread": "0.10 eV (10%)"}, "desorption_barrier_of_the_by_product_eV": {"r²SCAN+rVV10": 0.51, "rev-vdW-DF2": 0.47, "optB88-vdW": 0.66, "HSE06-D3(BJ)": 0.54, "ωB97M-V": 0.54, "spread": "0.19 eV (37%)"}, "vibrations": "calculated", "log10_prefactor_per_second_at_250_C": 12.1, "notes_on_the_results": {"doubts": ["An approximate top stands in for its transition state, so its rate is rough.", "Its top is a saddle that a separate search of ours found, and wasn't converged again here."]}}}}, "inhibitor_layers": {"F-covered TiN": {"no_layer": "No layer was built, since by r²SCAN+rVV10 the whole molecule leaves within a second even at 100 °C, and no reaction that was found would leave a lasting product within an hour at 1 kPa and up to 400 °C."}, "SiO₂": {"form": "a layer of SiC₃H₉ from SiMe₃(NMe₂), held by Si–O bonds, in place of some of the face's H (SiMe₃(NMe₂) + H* → SiC₃H₉* + C₂H₇N)", "molecules_in_the_cell": 4, "molecules_per_nm2": 2.8, "height_Å": 3.1, "bonds_to_the_face": {"Si–O": {"for_each_molecule": 1.0, "mean_Å": 1.67}}, "share_of_the_face_hidden_from_above": 0.79, "widest_opening_from_above_Å": 3.2, "widest_opening_with_one_missing_Å": 5.1, "face's_protons_left_in_the_cell": {"O–H": 2}, "energy_of_adding_the_first_eV": {"r²SCAN+rVV10": -1.06, "rev-vdW-DF2": -0.97, "optB88-vdW": -1.11, "HSE06-D3(BJ)": -1.12, "ωB97M-V": -1.06, "spread": "0.15 eV (14%)"}, "loss_by_heat": {"equation": "C₃H₉OSi* + H* → C₃H₁₀OSi", "doubts": ["Some of these results are doubtful; see the notes after them."], "reaction_energy_with_the_by_product_in_the_gas_eV": {"r²SCAN+rVV10": 2.16, "rev-vdW-DF2": 1.95, "optB88-vdW": 2.21, "HSE06-D3(BJ)": 2.31, "ωB97M-V": 2.17, "spread": "0.36 eV (17%)"}, "vibrations": "calculated and estimated", "log10_rate_per_molecule_per_second": {"r²SCAN+rVV10": [-5.6, -1.4, 1.1], "rev-vdW-DF2": [-3.7, -0.4, 1.9], "optB88-vdW": [-6.0, -1.5, 1.2], "HSE06-D3(BJ)": [-7.2, -2.5, 0.2], "ωB97M-V": [-5.7, -1.7, 0.8], "spread": [3.5, 2.1, 1.7]}, "notes_on_the_results": {"doubts": ["Its top has no imaginary vibration among the atoms that were moved, so it's very flat, or needs more of the face to move.", "A path with a saddle 0.28 eV lower was passed over, for its poorer product or its other stages.", "The step C₃H₉OSi* + H* → C₃H₁₀OSi uses up a cell's 2 remaining acidic H, so by itself it can take at most 2 of its 4 molecules, and only thins the layer.", "The layer is crowded, in that its weakest molecule gains 0.4 eV less than a lone one in r²SCAN+rVV10. Any one molecule's loss can relieve that, so a fast loss may only thin the layer."]}}, "loss_by_H₂": {"equation": "C₃H₉Si* + H₂ → C₃H₁₀Si + H*", "doubts": ["Some of these results are doubtful; see the notes after them."], "reaction_energy_with_the_by_product_in_the_gas_eV": {"rev-vdW-DF2": 1.13, "optB88-vdW": 1.4, "HSE06-D3(BJ)": 1.21, "ωB97M-V": 1.29}, "vibrations": "calculated", "log10_rate_per_molecule_per_second": {"rev-vdW-DF2": [-24.9, -19.4, -15.7], "optB88-vdW": [-25.6, -20.0, -16.1], "HSE06-D3(BJ)": [-25.7, -16.2], "ωB97M-V": [-27.4, -21.4, -17.4]}, "notes_on_the_results": {"doubts": ["The layer is crowded, in that its weakest molecule gains 0.4 eV less than a lone one in r²SCAN+rVV10. Any one molecule's loss can relieve that, so a fast loss may only thin the layer."]}}}}, "precursor_on_a_full_layer": {"SiO₂": {"note": "These take the layer as given, though r²SCAN+rVV10 doesn't show it to stay at 350 °C.", "cell": "1.45 nm², with 149 atoms in the slab and its layer, 1×1 k-points and a cutoff of 540 eV", "not_searched": ["No attack on the inhibitor was searched, since none of the usual sorts suits it and this precursor."], "whole_molecule": {"held_by": "no bond or hydrogen bond, going by distances", "shortest_distances_Å": {"its O to the face's Si": 3.42}, "height_of_its_Ru_above_the_undisturbed_layer's_highest_heavy_atom_Å": 1.5, "bader_charge_of_the_bound_molecule_e": -0.02, "binding_energy_eV": {"r²SCAN+rVV10": -0.53, "rev-vdW-DF2": -0.45, "optB88-vdW": -0.72, "HSE06-D3(BJ)": -0.57, "ωB97M-V": -0.59, "spread": "0.27 eV (51%)"}, "vibrations": "estimated", "desorption": {"log10_rate_constant_per_second": {"r²SCAN+rVV10": ["at once", "at once"], "rev-vdW-DF2": ["at once", "at once", "at once"], "optB88-vdW": [10.3, 11.7], "HSE06-D3(BJ)": [12.1, "at once", "at once"], "ωB97M-V": [11.8, 12.9, "at once"]}}}, "other_reactions": [{"equation": "O–H* + Ru(tmm)(CO)₃ → O–Ru(CO)₃(tmm·H)*", "doubts": ["Some of these results are doubtful; see the notes after them."], "r²SCAN+rVV10": {"reaction_energy_eV": 1.49}, "notes_on_the_results": {"doubts": ["At 250 °C its product mostly falls back.", "Its saddle wasn't followed down to the reactants and the products."]}}]}}, "precursor_on_a_layer_with_one_molecule_missing": {"SiO₂": {"note": "These take the layer as given, though r²SCAN+rVV10 doesn't show it to stay at 350 °C.", "cell": "1.45 nm², with 137 atoms in the slab and its layer, 1×1 k-points and a cutoff of 540 eV", "not_searched": ["No attack on the inhibitor was searched, since none of the usual sorts suits it and this precursor."], "whole_molecule": {"held_by": "no bond or hydrogen bond, going by distances", "shortest_distances_Å": {"its H to the face's Si": 3.04}, "height_of_its_Ru_above_the_undisturbed_layer's_highest_heavy_atom_Å": 0.5, "bader_charge_of_the_bound_molecule_e": -0.01, "binding_energy_eV": {"r²SCAN+rVV10": -0.66, "rev-vdW-DF2": -0.52, "optB88-vdW": -0.85, "HSE06-D3(BJ)": -0.64, "ωB97M-V": -0.72, "spread": "0.33 eV (50%)"}, "vibrations": "estimated", "desorption": {"log10_prefactor_per_second_at_250_C": 17.6, "log10_rate_constant_per_second": {"r²SCAN+rVV10": [11.0, 12.3, "at once"], "rev-vdW-DF2": ["at once", "at once"], "optB88-vdW": [8.8, 10.5, 11.6], "HSE06-D3(BJ)": [12.4, "at once"], "ωB97M-V": [10.4, 11.8, 12.7]}}}, "fastest_reaction_by_r²SCAN+rVV10_at_250_C": {"equation": "O–H* + Ru(tmm)(CO)₃ → O–Ru(CO)₃(tmm·H)*", "doubts": ["Some of these results are doubtful; see the notes after them."], "sort": "addition of the face's O–H to its tmm ligand and its Ru", "lengths_at_its_top_Å": {"O–H, parting": 1.6, "H–C, forming": 1.22, "Ru–O, forming": 3.1}, "reaction_energy_eV": {"rev-vdW-DF2": 0.03, "optB88-vdW": -0.38, "HSE06-D3(BJ)": -0.05, "ωB97M-V": -0.35}, "vibrations": "estimated", "log10_prefactor_per_second_at_250_C": 12.5, "notes_on_the_results": {"doubts": ["By r²SCAN+rVV10 at 250 °C its product mostly falls back, so its rate rests on the assumed further step, and would be higher if that is quicker."]}}, "other_reactions": [{"equation": "Ru(tmm)(CO)₃ → Ru(tmm)(CO)₂* + CO", "r²SCAN+rVV10": {"reaction_energy_with_the_by_product_in_the_gas_eV": 1.1}}]}}, "comparison": {"about": "These are calculated steps on ideal slabs, and no forecast of whether or where a film grows, even where the methods agree. A rule that we built on such steps called 22 of 50 published cases of selective deposition rightly (44%), where always saying “no selectivity” gets 25. What follows comes from the same states as the rates above. The precursor's uptake is how often an empty site gains it for at least a second. Where the bound molecule stays that long, every collision is assumed to count, less any that a calculated saddle before that state turns back. Otherwise it's the collisions times the chance of its likeliest reaction that leaves its central atom there. It has a range where a product can fall back or carry that atom off, or where the whole molecule, if it ignored its neighbours, would fill most sites but leaves within a second, as the further step that uses that state up takes a second or no time. Where r²SCAN+rVV10 has a by-product leave within that second, its calculated exit is the further step, and gives no range. By our own criterion the inhibitor stays where a lone molecule takes the layer's form within 100 s at 100 Pa, and then can't return to the gas within a second. A form that loses an H to a metal, or an acidic one to a bare metallic nitride's N or a metal's adsorbed O (whose hop to the metal is assumed), stays instead unless it's over 0.2 eV uphill in free energy, with that H adsorbed or gone as H₂ at 0.1 Pa, and always where we lack the H's energy. The layer is then taken to be complete, unless heat removes one of its molecules, or takes one over the top of a scission on a metal (other than a β hydrogen's), within a second, which may only thin it, and the precursor then has no rate. Nor has it where a form that wouldn't last crosses such a top, or loses one of two fragments other than H, sooner than it returns to the gas. Otherwise, where no form stays the surface is taken to be clean, though a few molecules may still break there, and where only another form does, whose layer wasn't calculated, the precursor has no rate. A layer is full by our own cut-off on what a further molecule gains, and a missing molecule's site is as it was before the inhibitor came. Further bonds, cross-links and reactions of a molecule's leftover ligands are left out, and only a few sorts of loss were searched. A form that has given off a by-product is assumed not to return, though on a hydroxylated oxide it might, by taking a neighbouring OH's proton.", "the_inhibitor's_fate": {"F-covered TiN": {"r²SCAN+rVV10": ["reacts too slowly to stay", "reacts too slowly to stay", "reacts too slowly to stay"], "rev-vdW-DF2": ["reacts too slowly to stay", "reacts too slowly to stay", "reacts too slowly to stay"], "optB88-vdW": ["reacts too slowly to stay", "reacts too slowly to stay", "reacts too slowly to stay"]}, "SiO₂": {"r²SCAN+rVV10": ["stays", "stays", "is thinned by heat"], "rev-vdW-DF2": ["stays", "stays", "is thinned by heat"], "optB88-vdW": ["stays", "stays", "is thinned by heat"], "HSE06-D3(BJ)": ["stays", "stays", "is thinned by heat"], "ωB97M-V": ["stays", "stays", "is thinned by heat"]}}, "log10_of_the_precursor's_uptake_on_F-covered TiN_over_that_on_SiO₂": {"without the inhibitor": {"r²SCAN+rVV10": [-14.0, -10.1, "-8.6 to -6.0"], "rev-vdW-DF2": [-14.3, "-11.1 to -9.4", "-8.9 to -5.4"], "optB88-vdW": [-14.5, "-11.2 to -9.5", "-9.0 to -5.5"], "spread": [0.5, 1.1]}}, "at_250_C": {"the inhibitor": "By r²SCAN+rVV10, on F-covered TiN the inhibitor reacts too slowly to stay, and on SiO₂ it stays. On SiO₂ the inhibitor's own barrier is rough, as its top is no saddle. On SiO₂ heat removes a better-held molecule of the layer in very roughly 10^1 s (C₃H₉OSi* + H* → C₃H₁₀OSi, +2.2 eV), but that uses up the acidic H, and so only thins it. What that leaves can differ from the calculated gap. On SiO₂ one more molecule would still lower the free energy, by about 0.5 eV. On SiO₂ our full layer is denser than most measured trimethylsilyl layers on silica, so a real one may block far less.", "without the inhibitor": "By r²SCAN+rVV10, on F-covered TiN the precursor is taken up by reacting (Ru(tmm)(CO)₃ → Ru(tmm)(CO)₂* + CO), at under 10^-10 s⁻¹. On F-covered TiN part of that reaction's way has no calculated top, so the rate may be too high. On SiO₂ the precursor is taken up by reacting (O–H* + Ru(tmm)(CO)₃ → O–Ru(CO)₃(tmm·H)*), at about 10^-4 s⁻¹. Its calculated uptake is at least tenfold faster on SiO₂ by all 3 methods."}}}